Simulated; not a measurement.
{"formula": "InGeSe3", "space_group": "P-31m", "property": "infrared spectrum", "method": {"name": "r²SCAN+rVV10, from the harmonic vibrations at Γ and the Born charges, with the response to a field in r²SCAN", "program": "dft", "known_error": "In our tests of r²SCAN on 200 measured infrared and Raman lines of 41 crystals, half of the frequencies were within 1.6% and nine in ten within 7%, soft ones worst, but no intensity was compared with a measurement."}, "notes": ["By symmetry, the optical modes are 3A1g + 5Eg, seen in Raman spectra alone; 3A2u + 4Eu, seen in infrared spectra alone; and A1u + 2A2g, seen in neither.", "The lines are at their harmonic, transverse frequencies. Stability away from Γ wasn't calculated. Only some are described one by one, mostly the strongest. Intensities are areas, averaged over directions and for a mole of the formula as it's written. A relative one has the largest as 100, and is null where symmetry forbids the line. Brackets give the direction of the field that is absorbed. Only the main shares of the kinetic energy are given. A line with no motion named may still stretch bonds."], "caution": "Some of these results are doubtful; see the notes after them.", "values": {"infrared_active_lines": 7, "strongest_line_cm-1": 283, "its_intensity_km_per_mol": 315, "total_intensity_km_per_mol": 929, "highest_polar_longitudinal_frequency_cm-1": 297, "lines": [{"frequency_cm-1": 48, "symmetry": "A2g", "relative_intensity": null, "raman_active": false, "kinetic_energy": "In 61%, Se 39%"}, {"frequency_cm-1": 94, "symmetry": "Eu (⊥ c)", "relative_intensity": 28, "raman_active": false, "kinetic_energy": "Se 42%, In 41%, Ge 17%"}, {"frequency_cm-1": 124, "symmetry": "Eu (⊥ c)", "relative_intensity": 88, "raman_active": false, "kinetic_energy": "Se 79%, In 21%", "motion": "bends Ge₂Se₆ groups"}, {"frequency_cm-1": 144, "symmetry": "Eu (⊥ c)", "relative_intensity": 59, "raman_active": false, "kinetic_energy": "Se 83%", "motion": "bends Ge₂Se₆ groups"}, {"frequency_cm-1": 191, "symmetry": "A2u (∥ c)", "relative_intensity": 10, "raman_active": false, "kinetic_energy": "Se 66%, In 34%", "motion": "stretches In–Se"}, {"frequency_cm-1": 229, "symmetry": "A2u (∥ c)", "relative_intensity": 10, "raman_active": false, "kinetic_energy": "Se 62%, Ge 25%", "motion": "stretches Ge–Se symmetrically"}, {"frequency_cm-1": 283, "symmetry": "Eu (⊥ c)", "relative_intensity": 100, "raman_active": false, "kinetic_energy": "Ge 59%, Se 40%", "motion": "stretches Ge–Se antisymmetrically"}, {"frequency_cm-1": 324, "symmetry": "A1g", "relative_intensity": null, "raman_active": true, "kinetic_energy": "Ge 91%", "motion": "stretches Ge–Ge"}], "all_absorbing_lines_cm-1": [76, 94, 124, 144, 191, 229, 283], "their_relative_intensities": [0, 28, 88, 59, 10, 10, 100]}, "structure": {"cell": {"a": 6.6, "c": 6.791}, "sites": [["In", "2c", "1/3", "2/3", 0], ["Ge", "2e", 0, 0, 0.174], ["Se", "6k", 0.3459, 0, 0.2621]], "relaxed_in": "r²SCAN+rVV10", "starting_structure": "a calculated one, made by putting other elements into a structure from the Materials Project or the Crystallography Open Database and relaxing it with the learned potential PET-OMat"}, "ground_state": {"method": "r²SCAN+rVV10", "program": "dft", "energy_above_hull_meV_per_atom": 0, "magnetic_order": "none"}, "notes_on_the_results": {"notes": ["The second strongest line, at 124 cm⁻¹, is 88% as strong as the strongest, so a small error could make them change places.", "The Born charges, as means over directions and each element's atoms, are 3.43 for In, 1.93 for Ge and −1.79 for Se.", "The remaining notes are on the crystal's structure and ground state.", "At its size, the gap in r²SCAN+rVV10 is typically 20 to 40% too narrow, by our tests, and can be under half the real one."]}, "run_times": {"this_property": ["r²SCAN+rVV10 finite-difference Γ-point phonons with their ground state (10 atoms, 5×5×5 k-mesh): 3.1 min on 16 vCPUs (AMD EPYC).", "r²SCAN DFPT permittivity and Born charges with their ground state (10 atoms, 5×5×5 k-mesh, 8×8×8 k-mesh for the field's response in a reduced basis): 5.0 min on 16 vCPUs (Intel Xeon).", "Together these used 2.2 vCPU-hours."]}}